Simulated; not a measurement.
{"material": "amorphous SiO₂/largely crystalline HfO₂ with an oxide layer of 75% Sc and 25% Nb", "family": "dipole layers between amorphous silica and largely crystalline hafnia", "design": {"dopant": "Sc", "codopant": "Nb", "share": 25}, "added_cations_1e14_per_cm2": {"Nb": 1.81, "Sc": 5.44}, "method": "Learned potentials made this structure. NEP89 quenched the two films, and PET-MAD relaxed them, and then, with every mass set to 25 u, melted the middle of the stack at 5000 K, held it at 3200 K for 4.5 ps, cooled it to 1400 K in 9 ps and then to 100 K, and relaxed it. r²SCAN at 500 eV (PAW, Γ point, dipole correction) then relaxed it for up to 12 steps, towards 0.12 eV/Å. Atoms tagged 0 stayed where the potentials put them, and those tagged 2 moved as one body. The undoped stacks' and crystalline oxides' values were calculated beforehand in the DFT code, with the same PAW files. A threshold shift is the vacuum step of a blank, which is the same stack with a layer of HfO₂, less this stack's.", "check_against_measurements": "This method missed its check: for six elements, differences between mean shifts were 0.32 V off, where 0.25 was allowed and predicting no change gives 0.44. That supports a large change's direction, and not its size. The other quantities are unchecked. No measured shift was compared for Nb. Measured with Sc alone, in other stacks: −0.05 V for a whole film of its oxide, with fixed charge taken out (Adachi et al., ECS Transactions 11(4), 157, 2007).", "limits": "There is no silicon channel, gate metal or fixed charge, and the layer was put at the interface by hand. The potentials have no explicit long-range electrostatics. PET-MAD's energies favour large dipoles more than r²SCAN's do, so it probably exaggerates differences between layers. The slab's free faces can set its gap. The melt's height is fixed by an assumed volume for each oxide, which the added thickness mostly repeats.", "note": "This is one small glass. Its step scatters from glass to glass by 0.6 to 1.2 V, depending on the layer, so only the mean of many is a prediction. A state's shares are as the DFT code divides it among the atoms, and another division would give other shares.", "zero_of_the_shifts": "The blank only adds HfO₂ to HfO₂, which should shift nothing, yet its vacuum step lies 0.26 ± 0.05 V from that of the stack with no layer, for an unknown cause. So the zero of these shifts is unsure by about that much, and those from the blank were mostly more negative than the measured ones. This layer's mean shift is negative from the blank and positive from the stack with no layer, so the calculation doesn't show which way it moves a threshold.", "threshold_shift_of_all_cells_V": {"mean": -0.209, "standard_error": 0.058, "cells": 128, "mean_from_the_stack_with_no_layer": 0.055}, "r2SCAN": {"vacuum_step_hafnia_less_silica_eV": -1.297, "slab_gap_eV": 3.382, "highest_filled_state_shares": {"O": 0.92, "Si": 0.0, "Hf": 0.03, "Sc": 0.04, "Nb": 0.0}, "lowest_empty_state_shares": {"O": 0.31, "Si": 0.0, "Hf": 0.06, "Sc": 0.01, "Nb": 0.61}, "threshold_shift_V": 0.501, "largest_force_left_eV_per_angstrom": 0.064, "dopants": {"Nb": {"effective_coordination_number": 4.55, "oxygen_bond_angstrom": 1.918, "share_of_its_oxygens_on_Si": 0.0, "share_of_its_oxygens_on_Hf": 0.8}, "Sc": {"effective_coordination_number": 5.14, "oxygen_bond_angstrom": 2.097, "share_of_its_oxygens_on_Si": 0.35, "share_of_its_oxygens_on_Hf": 0.45}}, "Si_O_Si_bridges": 45, "oxygens_on_one_Si": 6, "O_O_bonds": 0}, "structure_from_the_learned_potentials": {"cell_angstrom": [10.5, 10.5, 29.0], "elements": "O Si O O Si O O O Si O O O Si Si O O Si O O Si Si Si O O O O O O O Si Si O O Si O Si Si O Si O O O O O O O Si O O Si O Si O Si O Si O O O Si O O O Si O O Si Si O O O O O O Hf O O Hf O Hf O Hf O O Hf O O O O O O Hf O O Hf Hf O O Hf O Hf O O O O O O Hf Hf Hf O Hf O Hf Hf O Hf O O O O Hf O O O Hf Hf O O Hf O O O Hf O O Hf O O O Hf O O O O Sc Sc O O O O O O O O Sc O O Nb Sc Sc O O O Sc Nb", "tags": "1110100111100111100000000110110111001101000010001111101001101001000010112221222212112121221121211111221121111122211211221122122112221211122212211111111111111111111111", "positions_angstrom": [[0.45, 9.46, 12.269], [9.448, 10.007, 12.101], [5.972, 6.146, 9.175], [5.727, 4.44, 7.34], [4.349, 8.794, 11.287], [9.86, 3.636, 5.941], [4.069, 10.345, 7.679], [7.968, 7.594, 10.527], [3.287, 1.724, 11.493], [6.852, 3.742, 9.627], [4.613, 7.912, 12.595], [3.89, 1.062, 5.337], [5.192, 7.603, 6.125], [6.059, 0.856, 12.052], [1.165, 4.321, 9.428], [3.239, 5.808, 9.206], [1.618, 5.842, 9.225], [2.062, 2.992, 5.689], [9.553, 6.292, 6.099], [6.739, 4.906, 8.498], [4.602, 10.347, 6.134], [10.162, 10.208, 6.567], [0.714, 2.523, 7.877], [4.682, 3.587, 5.253], [3.867, 2.398, 7.595], [7.201, 6.723, 12.97], [2.324, 0.918, 12.53], [0.279, 1.008, 5.769], [8.7, 1.996, 9.009], [8.539, 8.696, 9.435], [3.622, 2.554, 5.976], [1.137, 6.625, 10.563], [6.577, 0.366, 13.481], [8.391, 7.304, 12.069], [6.201, 0.14, 6.302], [4.479, 6.776, 8.968], [0.754, 5.995, 12.047], [0.46, 1.98, 10.356], [4.22, 1.172, 8.621], [3.364, 1.079, 9.975], [7.399, 4.626, 5.365], [4.439, 8.884, 5.427], [8.222, 4.952, 7.812], [5.248, 6.187, 5.33], [5.832, 1.424, 8.969], [1.017, 6.368, 7.806], [5.783, 4.693, 5.748], [9.318, 7.638, 8.434], [2.639, 3.176, 11.309], [1.134, 3.434, 10.772], [2.82, 9.251, 11.381], [1.959, 9.835, 12.619], [9.227, 0.709, 13.114], [8.778, 4.847, 6.265], [5.533, 9.924, 11.385], [7.301, 9.563, 6.804], [8.658, 9.953, 6.025], [4.77, 1.841, 12.1], [1.87, 6.333, 13.141], [10.303, 7.266, 7.19], [7.202, 1.541, 11.137], [10.142, 0.188, 8.121], [4.367, 7.405, 7.495], [7.178, 2.144, 9.618], [7.586, 9.566, 8.407], [0.325, 8.695, 6.536], [10.347, 1.604, 8.888], [0.586, 2.57, 6.261], [0.448, 4.378, 11.887], [6.732, 8.081, 6.402], [9.166, 9.832, 10.475], [4.502, 8.06, 9.905], [8.696, 9.436, 21.733], [5.196, 6.713, 21.932], [1.697, 8.187, 23.318], [8.492, 10.148, 18.043], [3.438, 1.791, 23.742], [10.443, 0.35, 22.212], [5.189, 4.183, 21.736], [10.443, 5.599, 22.219], [6.919, 7.963, 19.821], [5.198, 8.186, 23.323], [3.142, 2.513, 16.356], [5.55, 2.111, 17.264], [6.944, 0.349, 22.219], [3.93, 5.614, 19.975], [6.942, 1.788, 23.747], [8.486, 4.325, 15.016], [10.446, 9.482, 23.685], [1.694, 6.712, 21.93], [6.932, 9.405, 15.41], [8.422, 3.812, 19.77], [1.693, 1.463, 21.926], [6.989, 0.04, 20.116], [8.69, 2.935, 23.323], [1.641, 9.321, 19.604], [3.363, 8.155, 19.628], [3.389, 2.982, 18.789], [7.119, 1.176, 18.383], [1.828, 5.447, 18.689], [1.69, 2.935, 23.319], [6.949, 9.482, 23.695], [3.239, 5.047, 16.591], [7.225, 6.556, 16.342], [3.446, 7.043, 23.742], [6.909, 5.244, 20.06], [5.485, 4.798, 17.843], [4.96, 4.003, 19.674], [10.211, 0.747, 17.663], [3.246, 6.763, 18.094], [10.443, 1.788, 23.743], [3.444, 5.6, 22.217], [8.695, 6.713, 21.931], [3.751, 0.995, 17.875], [1.855, 3.854, 17.448], [8.693, 1.466, 21.93], [0.047, 6.469, 18.576], [1.725, 0.182, 17.934], [3.448, 9.485, 23.694], [10.447, 7.04, 23.746], [5.317, 7.396, 14.81], [8.719, 8.97, 19.677], [5.201, 9.433, 21.737], [5.194, 1.462, 21.933], [0.095, 4.988, 16.918], [8.697, 8.186, 23.32], [6.943, 5.598, 22.22], [10.001, 5.157, 19.963], [3.531, 0.17, 19.89], [3.443, 0.349, 22.216], [6.934, 4.231, 23.697], [1.7, 9.434, 21.732], [2.338, 9.152, 14.049], [5.19, 2.937, 23.322], [8.15, 4.558, 17.857], [0.054, 7.977, 20.019], [5.226, 9.057, 19.694], [8.685, 4.185, 21.739], [6.948, 7.039, 23.747], [1.691, 4.184, 21.736], [6.96, 6.437, 18.26], [10.436, 4.231, 23.693], [3.439, 4.234, 23.694], [3.166, 7.692, 16.164], [3.697, 10.237, 16.303], [1.882, 9.362, 16.131], [5.224, 8.79, 16.329], [5.505, 4.178, 14.903], [0.384, 2.531, 16.866], [6.646, 2.684, 19.674], [5.493, 10.259, 18.081], [1.445, 7.988, 17.915], [10.375, 10.188, 15.965], [8.384, 1.754, 16.35], [8.785, 7.367, 18.284], [8.372, 0.27, 14.887], [8.434, 8.83, 12.753], [9.779, 6.596, 12.363], [9.151, 3.66, 16.526], [6.833, 5.731, 14.719], [6.36, 8.69, 13.567], [10.421, 0.026, 19.849], [9.026, 2.19, 18.762], [5.216, 7.578, 18.005], [3.323, 7.295, 14.12], [4.707, 3.684, 16.44]]}, "structure_after_r2SCAN": {"cell_angstrom": [10.5, 10.5, 29.0], "elements": "O Si O O Si O O O Si O O O Si Si O O Si O O Si Si Si O O O O O O O Si Si O O Si O Si Si O Si O O O O O O O Si O O Si O Si O Si O Si O O O Si O O O Si O O Si Si O O O O O O Hf O O Hf O Hf O Hf O O Hf O O O O O O Hf O O Hf Hf O O Hf O Hf O O O O O O Hf Hf Hf O Hf O Hf Hf O Hf O O O O Hf O O O Hf Hf O O Hf O O O Hf O O Hf O O O Hf O O O O Sc Sc O O O O O O O O Sc O O Nb Sc Sc O O O Sc Nb", "tags": "1110100111100111100000000110110111001101000010001111101001101001000010112221222212112121221121211111221121111122211211221122122112221211122212211111111111111111111111", "positions_angstrom": [[0.381, 9.485, 12.201], [9.37, 10.002, 12.092], [5.969, 6.141, 9.177], [5.727, 4.44, 7.34], [4.278, 8.834, 11.23], [9.86, 3.636, 5.941], [4.069, 10.345, 7.679], [7.936, 7.584, 10.517], [3.264, 1.735, 11.504], [6.849, 3.74, 9.624], [4.514, 7.977, 12.557], [3.89, 1.062, 5.337], [5.192, 7.603, 6.125], [6.009, 0.855, 12.027], [1.201, 4.294, 9.422], [3.228, 5.828, 9.233], [1.606, 5.83, 9.222], [2.062, 2.992, 5.689], [9.553, 6.292, 6.099], [6.739, 4.906, 8.498], [4.602, 10.347, 6.134], [10.162, 10.208, 6.567], [0.714, 2.523, 7.877], [4.682, 3.587, 5.253], [3.867, 2.398, 7.595], [7.108, 6.702, 12.934], [2.328, 0.878, 12.524], [0.279, 1.008, 5.769], [8.697, 1.995, 9.014], [8.516, 8.682, 9.431], [3.622, 2.554, 5.976], [1.046, 6.59, 10.541], [6.495, 0.296, 13.44], [8.32, 7.288, 12.068], [6.201, 0.14, 6.302], [4.479, 6.776, 8.968], [0.649, 5.942, 12.008], [0.462, 1.952, 10.355], [4.22, 1.172, 8.621], [3.354, 1.121, 9.973], [7.399, 4.626, 5.365], [4.439, 8.884, 5.427], [8.222, 4.952, 7.812], [5.248, 6.187, 5.33], [5.832, 1.424, 8.955], [1.017, 6.368, 7.806], [5.783, 4.693, 5.748], [9.318, 7.638, 8.434], [2.586, 3.18, 11.373], [1.106, 3.415, 10.764], [2.728, 9.239, 11.287], [1.897, 9.811, 12.553], [9.142, 0.694, 13.107], [8.778, 4.847, 6.265], [5.43, 9.987, 11.294], [7.301, 9.563, 6.804], [8.658, 9.953, 6.025], [4.747, 1.878, 12.112], [1.778, 6.232, 13.092], [10.303, 7.266, 7.19], [7.17, 1.545, 11.137], [10.142, 0.188, 8.121], [4.367, 7.405, 7.495], [7.17, 2.14, 9.617], [7.586, 9.566, 8.407], [0.325, 8.695, 6.536], [10.347, 1.604, 8.888], [0.586, 2.57, 6.261], [0.324, 4.335, 11.833], [6.732, 8.081, 6.402], [9.09, 9.834, 10.471], [4.51, 8.069, 9.882], [8.416, 9.259, 21.642], [4.917, 6.536, 21.842], [1.418, 8.01, 23.227], [8.248, 9.994, 17.959], [3.159, 1.614, 23.651], [10.164, 0.174, 22.121], [4.91, 4.006, 21.645], [10.164, 5.422, 22.128], [6.652, 7.796, 19.739], [4.919, 8.009, 23.232], [2.897, 2.375, 16.261], [5.304, 1.964, 17.164], [6.665, 0.172, 22.128], [3.678, 5.454, 19.866], [6.663, 1.612, 23.656], [8.266, 4.192, 14.915], [10.167, 9.305, 23.594], [1.415, 6.535, 21.84], [6.735, 9.312, 15.384], [8.164, 3.647, 19.682], [1.414, 1.286, 21.835], [6.722, -0.133, 20.023], [8.411, 2.758, 23.232], [1.385, 9.148, 19.516], [3.1, 8.0, 19.53], [3.127, 2.828, 18.704], [6.86, 1.021, 18.296], [1.577, 5.304, 18.603], [1.411, 2.758, 23.229], [6.67, 9.305, 23.605], [3.015, 4.906, 16.514], [7.001, 6.378, 16.266], [3.166, 6.866, 23.651], [6.637, 5.071, 19.97], [5.247, 4.628, 17.747], [4.709, 3.849, 19.583], [9.967, 0.613, 17.623], [2.989, 6.614, 17.986], [10.163, 1.611, 23.652], [3.165, 5.422, 22.126], [8.416, 6.536, 21.84], [3.492, 0.846, 17.795], [1.628, 3.71, 17.368], [8.414, 1.289, 21.839], [-0.213, 6.308, 18.485], [1.482, 0.022, 17.854], [3.169, 9.308, 23.603], [10.168, 6.863, 23.656], [5.164, 7.288, 14.739], [8.45, 8.802, 19.586], [4.922, 9.256, 21.646], [4.915, 1.285, 21.842], [-0.131, 4.858, 16.811], [8.418, 8.009, 23.229], [6.664, 5.421, 22.13], [9.742, 5.002, 19.88], [3.269, 0.011, 19.813], [3.164, 0.172, 22.125], [6.654, 4.054, 23.606], [1.421, 9.257, 21.642], [2.215, 9.072, 13.966], [4.911, 2.76, 23.231], [7.923, 4.402, 17.776], [-0.2, 7.818, 19.92], [4.966, 8.894, 19.607], [8.405, 4.008, 21.648], [6.669, 6.862, 23.657], [1.411, 4.007, 21.646], [6.696, 6.274, 18.176], [10.157, 4.054, 23.602], [3.16, 4.057, 23.603], [2.95, 7.568, 16.061], [3.455, 10.102, 16.226], [1.644, 9.222, 16.049], [5.003, 8.679, 16.26], [5.264, 4.066, 14.799], [0.141, 2.394, 16.841], [6.383, 2.519, 19.579], [5.236, 10.113, 18.001], [1.192, 7.826, 17.806], [10.146, 10.062, 15.9], [8.18, 1.624, 16.296], [8.519, 7.202, 18.21], [8.232, 0.151, 14.844], [8.38, 8.807, 12.761], [9.698, 6.566, 12.368], [8.93, 3.54, 16.426], [6.615, 5.616, 14.618], [6.25, 8.618, 13.545], [10.166, -0.135, 19.768], [8.774, 2.011, 18.73], [4.963, 7.427, 17.909], [3.203, 7.231, 14.038], [4.47, 3.534, 16.326]]}, "run_times": ["melt and quench of 2 cells with the learned potential PET-MAD, 64 runs (166 atoms): 2,977 to 4,756 s each on 4 vCPUs (AMD EPYC, Intel Xeon).", "r²SCAN relaxation, 128 runs (166 atoms): 106 to 1,069 s each on 16 vCPUs (AMD EPYC, Intel Xeon).", "HSE06 single point, 4 runs (166 atoms): 467 to 502 s each on 16 vCPUs (AMD EPYC)."]}